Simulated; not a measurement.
{"formula": "Ti2FePd", "space_group": "P4/mmm", "property": "electric field gradients and quadrupole couplings", "method": {"name": "r²SCAN", "program": "our DFT code", "known_error": "In our tests on 74 crystals, none a known magnet or with a U, 83 quadrupole couplings lay typically 10% from the measured ones, but small ones can be far off, and in four salts with nearly degenerate d orbitals Fe's Mössbauer splittings were mostly 1.6 to 3 times too large."}, "notes": ["The gradients are for atoms at rest. Vzz is the tensor's principal value of largest size. A coupling is the size of eQVzz/h, for the isotope's tabulated quadrupole moment Q (Stone, IAEA, INDC(NDS)-0833, 2021).", "The gradient at Pd is what is left of large parts that cancel. In our repeats of gradients over 0.3 × 10²¹ V/m² that passed our other checks, our DFT code's and VASP's sizes differed by over a quarter at 3 of 36 sites of Pd and 12 of 55 of Pt.", "The gradients are those of the magnetic state, whose order, uneven filling of the orbitals or slight distortion can give a site a gradient or an asymmetry that the structure's symmetry forbids. Where it makes a site's atoms differ, the largest is given. An NQR line leaves out the hyperfine field of that order, which would split it.", "The remaining notes are on the crystal's structure and ground state.", "r²SCAN can give a metal moments that are too large, or that the real one lacks, and can choose the wrong order."], "caution": "Some of these results are doubtful; see the notes after them.", "values": {"sites": {"Ti": {"Vzz_1e21_V_per_m2": 0.16, "asymmetry": 0.0, "Vzz_axis": "along c", "isotope": "49Ti", "quadrupole_coupling_size_MHz": 0.937, "highest_NQR_line_MHz": 0.201}, "Fe": {"Vzz_1e21_V_per_m2": 1.79, "asymmetry": 0.0}, "Pd": {"Vzz_1e21_V_per_m2": -5.11, "asymmetry": 0.0, "isotope": "105Pd", "quadrupole_coupling_size_MHz": 81.6, "highest_NQR_line_MHz": 24.5}}}, "structure": {"cell": {"a": 3.027, "c": 6.366}, "sites": [["Ti", "2g", 0, 0, 0.2278], ["Fe", "1c", 0.5, 0.5, 0], ["Pd", "1d", 0.5, 0.5, 0.5]], "relaxed_in": "r²SCAN", "starting_structure": "a calculated one from the Alexandria database"}, "ground_state": {"method": "r²SCAN", "program": "our DFT code", "energy_above_hull_meV_per_atom": 0, "magnetic_order": "antiferromagnetic"}, "notes_on_the_results": {"notes": ["At Ti, a coarser mesh of k-points changes the gradient by 20%.", "At Fe and Pd, a coarser mesh of k-points may change the gradient by up to a quarter, or by 0.04 × 10²¹ V/m² where it is small.", "The remaining notes are on the crystal's structure and ground state.", "Against the structure on which the magnetic orders were first compared, the lowest one's relaxation strains the crystal by up to 2.7%."]}, "run_times": {"this_property": ["Our DFT code, r²SCAN single point with electric field gradients, 2 runs (8 atoms, spin-polarised): 24 s (1,734 k-points) and 51 s (3,528 k-points) on 16 vCPUs (AMD EPYC)."]}}